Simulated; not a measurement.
{"formula": "Ta2Ni", "space_group": "I4/mcm", "property": "Raman spectrum", "method": {"name": "harmonic modes at Γ, from force constants by perturbation theory in r²SCAN", "program": "The DFT code, with our own scripts for the modes and their symmetries", "known_error": "In our tests on 8 metals, half of 23 measured Raman lines were met within 2.1%, but three were 13 to 15% off."}, "notes": ["The lines' areas aren't calculated.", "The k-points can move a metal's low modes far: in our tests a denser mesh raised one by half in one metal, and made a large imaginary one real in another.", "The values leave out spin–orbit coupling."], "caution": "Some of these results are doubtful; see the notes after them.", "values": {"lines_allowed_by_symmetry": 5, "strongest_line_cm-1": null, "strongest_line_percent_of_area": null, "strongest_line_efficiency_1e-9_per_cm_per_sr": null, "total_efficiency_1e-9_per_cm_per_sr": null, "lines": [{"frequency_cm-1": 117, "symmetry": "B1g", "kinetic_energy_and_motion": "Ta 100%"}, {"frequency_cm-1": 138, "symmetry": "Eg", "kinetic_energy_and_motion": "Ta 88%"}, {"frequency_cm-1": 163, "symmetry": "B2g", "kinetic_energy_and_motion": "Ta 100%"}, {"frequency_cm-1": 186, "symmetry": "A1g", "kinetic_energy_and_motion": "Ta 100%"}, {"frequency_cm-1": 230, "symmetry": "Eg", "kinetic_energy_and_motion": "Ni 88%"}], "optical_modes_by_where_symmetry_allows_them": {"Raman": "A1g + B1g + B2g + 2Eg", "infrared": "A2u + 2Eu", "neither Raman nor infrared": "2A2g + B1u"}}, "structure": {"cell": {"a": 6.19, "c": 4.84}, "sites": [["Ta", "8h", 0.1591, 0.6591, 0], ["Ni", "4a", 0, 0, 0.25]], "relaxed_in": "r²SCAN", "starting_structure": "a measured one from the Crystallography Open Database"}, "ground_state": {"method": "r²SCAN", "program": "dft", "energy_above_hull_meV_per_atom": 0, "magnetic_order": "none"}, "notes_on_the_results": {"notes": ["In r²SCAN the crystal has no gap, so any laser would be in resonance.", "A separate calculation of its harmonic spectrum, by frozen waves, found no imaginary mode at its own wavevectors."]}, "run_times": {"this_property": ["r²SCAN DFPT Γ-point phonons with their ground state (6 atoms, 10×10×10 k-mesh): 2.4 min on 16 vCPUs (AMD EPYC)."]}}